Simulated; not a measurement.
{"formula": "ZrCoRuSn", "space_group": "F-43m", "property": "relaxed structure and formation energy", "method": {"name": "r²SCAN", "program": "dft", "known_error": "On magnetic metals in our tests, it missed measured formation enthalpies by 0.08 eV per atom and volumes by 2% on average. Its competing phases and elements may have used any of our builds. Put on one zero, their energies agreed within 0.13 meV per atom in nine of ten, but about one magnetic run in fifty ended in another state."}, "notes": ["A learned potential took the relaxation's first steps, and DFT finished it. No distortion of lower symmetry was looked for, except any that an order of spins or orbitals brings, so the crystal may be unstable against one.", "The values with spin–orbit coupling rest on a further run, with no atom moved and the spins started along c. All the others leave it out.", "The hull is built from a list of measured and predicted phases of these elements, in the same method. Most of those were relaxed by a learned potential and then loosely by DFT, which in a few left the potential's cell as it was.", "In our tests the cohesive energies of 22 transition metals missed by 0.4 eV per atom on average, and a compound carries its elements' errors in proportion.", "The states at the Fermi level are averaged over about 0.1 eV.", "Our list of phases has no other structure of this formula, so none was compared.", "r²SCAN puts the magnetic metals Cr, Fe and Co too low in energy beside many of their compounds, so one that has been made can seem unstable, most of all where that element is among its competing phases. In our tests, the formation energies of CoSb, Co₂P, Zr₂Co, HfCo₂, FeGe, FeSi and Cr₃Si lay about 0.1 to 0.2 eV per atom above measured ones, but those of Pt's alloys with Cr or Fe (CrPt₃, FePt, FePt₃ and Fe₃Pt) lay about as far below. r²SCAN puts grey tin, the reference for Sn, about 0.1 eV per atom too far below white tin, the metal (against the real difference in Mehl et al., arXiv:2010.07168). So a metal's formation energy can be about 0.1 eV too high for each Sn atom, as our fit to measured intermetallics also finds, with a wide scatter. That changes its energy above the hull only where elemental Sn is a competing phase.", "r²SCAN can give a metal moments that are too large, or that the real one lacks, and can choose the wrong order."], "structure": {"cell": {"a": 6.378}, "sites": [["Zr", "4a", 0, 0, 0], ["Co", "4c", 0.25, 0.25, 0.25], ["Ru", "4d", 0.75, 0.75, 0.75], ["Sn", "4b", 0.5, 0.5, 0.5]], "relaxed_in": "r²SCAN", "before_relaxation": {"source": "a calculated one from the Open Quantum Materials Database", "space_group": "F-43m", "cell": {"a": 6.403}, "sites": [["Zr", "4a", 0, 0, 0], ["Co", "4c", 0.25, 0.25, 0.25], ["Ru", "4d", 0.75, 0.75, 0.75], ["Sn", "4b", 0.5, 0.5, 0.5]]}}, "values": {"formation_energy_eV_per_atom": -0.462, "energy_above_hull_meV_per_atom": 64, "cohesive_energy_eV_per_atom": 5.46, "band_gap_eV": 0.0, "states_at_fermi_level_per_eV_per_atom": 0.34, "unenhanced_sommerfeld_coefficient_mJ_per_K2_per_mol_of_atoms": 0.8, "density_g_per_cm3": 9.47, "volume_Å3_per_atom": 16.22, "magnetic_order": "antiferromagnetic", "kind_of_order_is_decided_in_this_method": true, "net_moment_μB_per_formula_unit": 0.0, "formation_energy_with_spin_orbit_eV_per_atom": -0.46, "band_gap_with_spin_orbit_eV": 0.0, "states_at_fermi_level_with_spin_orbit_per_eV_per_atom": 0.34, "dimensions_of_bonding": 3, "is_polar": false, "nearest_neighbours_Å": {"Co–Sn": 2.76, "Zr–Co": 2.76, "Zr–Ru": 2.76}, "neighbours": {"Zr": "4 Co at 2.76 Å, 4 Ru at 2.76 Å and 6 Sn at 3.19 Å", "Co": "4 Sn at 2.76 Å, 4 Zr at 2.76 Å and 6 Ru at 3.19 Å", "Ru": "4 Zr at 2.76 Å, 4 Sn at 2.76 Å and 6 Co at 3.19 Å", "Sn": "4 Co at 2.76 Å, 4 Ru at 2.76 Å and 6 Zr at 3.19 Å"}, "lowest_mixture_of_other_formulas": [{"formula": "Co2ZrSn", "space_group": "Fm-3m", "share_of_atoms": 0.5, "formation_energy_eV_per_atom": -0.396, "structure_is_from": "the Materials Project"}, {"formula": "Ru2ZrSn", "space_group": "Fm-3m", "share_of_atoms": 0.5, "formation_energy_eV_per_atom": -0.655, "structure_is_from": "the Materials Project"}], "energy_above_that_mixture_meV_per_atom": 64}, "notes_on_the_results": {"notes": ["The formation energy is relative to ω-Zr (lower in r²SCAN than its usual form), ferromagnetic fcc Co (lower in r²SCAN than its usual form), hcp Ru and grey Sn."]}, "run_times": {"relaxation_and_ground_state": ["The learned potential PET-OMat, first guess at the structure, which DFT may not use (4 atoms): 9 s on 4 vCPUs (Intel Xeon).", "r²SCAN single point, 6 runs: from 6 s (4 atoms, 9×9×9 k-mesh, spin-polarised, light settings) to 43 s (8 atoms, 640 k-points, spin-polarised) on 4 vCPUs (AMD EPYC), summing to 91 s.", "r²SCAN single point, 2 runs (16 atoms, spin-polarised): 17 s (216 k-points, light settings) and 31 s (392 k-points) on 16 vCPUs (AMD EPYC).", "r²SCAN relaxation (4 atoms, 8×8×8 k-mesh, spin-polarised, 4 steps): 12 s on 4 vCPUs (AMD EPYC).", "r²SCAN relaxation, 2 runs (spin-polarised): 6 s (4 atoms, 15×15×15 k-mesh, 4 steps) and 26 s (16 atoms, 147 k-points, 5 steps) on 16 vCPUs (AMD EPYC).", "r²SCAN single point (8 atoms, 432 k-points, spin-polarised, light settings): 28 s on 4 vCPUs (AMD EPYC).", "r²SCAN single point with band energies (8 atoms, 640 k-points, bands at 186 k-points, spin-polarised): 23 s on 16 vCPUs (AMD EPYC).", "r²SCAN single point with density of states (8 atoms, 245 k-points, 1,960-point k-mesh for the density of states, spin-polarised): 17 s on 16 vCPUs (AMD EPYC).", "r²SCAN+SOC single point with density of states (8 atoms, 245 k-points, 1,960-point k-mesh for the density of states): 33 s on 16 vCPUs (AMD EPYC).", "Together these used 50 vCPU-minutes."]}}